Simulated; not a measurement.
{"formula": "CaSO4", "space_group": "P6_422", "property": "piezoelectric response", "method": {"name": "r²SCAN, from the Berry phases and stresses of strained cells, the Born charges and the vibrations at Γ, at 0 K", "program": "dft", "known_error": "In our tests of r²SCAN on three crystals like wurtzite, d₃₃ was 2 to 20% from the measured one, and a soft crystal's coefficients, or those whose electrons' and atoms' parts largely cancel, can be much further off."}, "notes": ["The coefficients are the independent ones of one domain, in Voigt's notation, with x along a and y in the plane of a and b. e is for a held strain, and d for a free crystal. Both change sign in the inverted crystal.", "The remaining notes are on the crystal's structure and ground state.", "A real form can lie above another if it is made at high pressure or temperature. DFT can also misrank two forms, as r²SCAN puts rutile above anatase, and hcp Co above bcc.", "The gap in r²SCAN is typically 20 to 30% too narrow, by our tests."], "caution": "Some of these results are doubtful; see the notes after them.", "structure": {"cell": {"a": 6.987, "c": 6.28}, "sites": [["Ca", "3c", 0.5, 0, 0], ["S", "3d", 0.5, 0, 0.5], ["O", "12k", 0.1363, 0.4472, 0.6917]], "relaxed_in": "r²SCAN", "starting_structure": "a measured one from the Crystallography Open Database"}, "values": {"largest_longitudinal_e_C_per_m2": 0.0, "largest_longitudinal_d_pC_per_N": 0.0, "largest_shear_d_pC_per_N": 0.9, "size_of_hydrostatic_d_pC_per_N": 0.0, "largest_longitudinal_g_mV_m_per_N": 0.0, "largest_thickness_coupling_k2_percent": 0.0, "largest_shear_thickness_coupling_k2_percent": 0.0, "largest_clamped_film_e31f_C_per_m2": 0.03, "largest_harvesting_figure_GPa": 0.02, "e_C_per_m2": {"e14": 0.03}, "d_pC_per_N": {"d14": 0.9}, "elastic_constants_GPa": {"C11": 110, "C12": 38.6, "C13": 37.8, "C33": 152, "C44": 33.8}}, "ground_state": {"method": "r²SCAN", "program": "dft", "energy_above_hull_meV_per_atom": 13, "magnetic_order": "none"}, "notes_on_the_results": {"notes": ["Its symmetry allows a shear response alone, and no longitudinal one. Of e₁₄, −0.03 comes from the electrons with the atoms held, and +0.06 from the atoms' shifts, to which the vibration at 1101 cm⁻¹ (56% O and 44% S, by kinetic energy) gives +0.21.", "A plate's most nearly longitudinal thickness vibration has a coupling k² of under 0.1%, however the plate is cut. A shear thickness vibration's k² is under 0.1% in any cut.", "In a film that its substrate holds in the plane, the transverse coefficient e₃₁,f, which is the charge on its faces for a stretch in the plane, is up to 0.03 C/m² in size, with the film's normal along any direction normal to c. The harvesting figure e₃₁,f²/ε is under 0.1 GPa.", "The largest shear coefficient of any cut is 0.9 pC/N in size, with the field along any direction normal to c, and the shear in the plane normal to the field. The crystal isn't polar, so an equal pressure on all sides gives no polarisation.", "No total e here reaches 0.1 C/m², and two programs' values can differ by 0.02 C/m², so e and the figures that follow from it are rough.", "The remaining notes are on the crystal's structure and ground state.", "The crystal's relaxation began in space group C222 with 18 atoms in the primitive cell, and ended within 0.03 Å of the higher symmetry of space group P6_422.", "The crystal lies 13 meV per atom above another structure of this formula, a measured one (COD 9017811) in space group Cmcm."]}, "run_times": {"this_property": ["r²SCAN DFPT Γ-point phonons, permittivity and Born charges with their ground state (18 atoms, 4×4×4 k-mesh, further k-points of its own for the field's response): 41 s on 16 vCPUs (AMD EPYC).", "r²SCAN single point with Berry-phase polarisation, 5 runs (18 atoms, 4×4×4 k-mesh): 11 to 22 s each on 4 vCPUs (AMD EPYC), summing to 83 s.", "Together these used 16 vCPU-minutes."]}}